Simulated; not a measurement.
{"formula": "TbYGeBr2", "space_group": "P3m1", "property": "band gap", "method": {"name": "HSE06, without phonons or spin–orbit coupling", "program": "our DFT code", "known_error": "In our tests on six semiconductors with 4f electrons in the core, HSE06's gap was narrower than the measured one, mostly an edge of absorption, by 0.35 eV on average and by up to 0.6."}, "notes": ["Real 4f levels can lie within the gap, and absorb light below it.", "The remaining notes are on the crystal's structure and ground state.", "Tb is calculated as trivalent, with its 4f electrons held in the core, so their moment and levels are left out. Its PAW file is pslibrary's, regenerated with an added f projector that was set by agreement with VASP."], "values": {"band_gap_eV": 0.45, "gap_type": "indirect", "valence_top_at": "Γ", "conduction_bottom_at": "M", "least_direct_gap_eV": 0.91, "least_direct_gap_at": "M"}, "structure": {"cell": {"a": 4.122, "c": 9.796}, "sites": [["Tb", "1a", 0, 0, 0], ["Y", "1b", "1/3", "2/3", 0.325], ["Ge", "1c", "2/3", "1/3", 0.1626], ["Br", "1a", 0, 0, 0.5031], ["Br", "1b", "1/3", "2/3", 0.8211]], "relaxed_in": "r²SCAN+rVV10", "starting_structure": "a calculated one from the Open Quantum Materials Database"}, "ground_state": {"method": "r²SCAN+rVV10", "program": "our DFT code", "energy_above_hull_meV_per_atom": 0, "band_gap_eV": 0.26, "magnetic_order_without_4f_moments": "none"}, "run_times": {"this_property": ["Our DFT code, HSE06 single point with band energies, 2 runs (5 atoms, 144 k-points): 50 s (bands at 2 k-points) and 93 s (bands at 6 k-points) on 16 vCPUs (Intel Xeon)."]}}